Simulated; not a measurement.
{"formula": "Sr3Cu2Fe2O5S2", "space_group": "I4/mmm", "property": "magnetocrystalline anisotropy and orbital moments", "method": {"name": "r²SCAN with spin–orbit coupling, in the projected form, by second variation", "program": "dft", "known_error": "On insulators with first-row d³ or high-spin d⁵ ions in our tests, it missed the measured anisotropy by up to 0.35 meV per magnetic atom. On eight of those in the DFT code, second variation missed by up to 0.13 meV, which was half of that crystal's measured value, and gave the wrong sign for one with a tiny anisotropy. r²SCAN has no unique form for spins that can tilt. On 60 random magnets with small cells, in the DFT code but with older PAW data and coarser k-meshes, the spin–orbit part in its multicollinear form, which we trust less, differed from the projected form's by a median of 21%, and had the other sign for 6. In the projected form, second variation came within 10% of self-consistent runs for 56 of the 58 of those that had both."}, "notes": ["The anisotropy is for 0 K, and includes the dipolar energy. We haven't tested the orbital moments against measurements.", "The remaining notes are on the crystal's structure and ground state.", "r²SCAN can choose the wrong magnetic order, or give one to a crystal that really has none."], "caution": "Some of these results are doubtful; see the notes after them.", "values": {"anisotropy_constant_MJ_per_m3": -0.29, "anisotropy_energy_meV_per_magnetic_atom": -0.18, "easy_plane_at_right_angles_to": "c", "direction_is_clear_of_the_known_error": false, "orbital_moments_μB": {"spins along c": {"Fe": 0.017}, "spins along [110]": {"Fe": 0.018}}}, "structure": {"cell": {"a": 3.901, "c": 26.477}, "sites": [["Sr", "2a", 0, 0, 0], ["Sr", "4e", 0, 0, 0.1414], ["Cu", "4d", 0, 0.5, 0.25], ["Fe", "4e", 0, 0, 0.4291], ["O", "2b", 0, 0, 0.5], ["O", "8g", 0, 0.5, 0.0811], ["S", "4e", 0, 0, 0.3028]], "relaxed_in": "r²SCAN", "starting_structure": "a calculated one from the Materials Project"}, "ground_state": {"method": "r²SCAN", "program": "dft", "energy_above_hull_meV_per_atom": 0, "magnetic_order": "antiferromagnetic"}, "notes_on_the_results": {"notes": ["In the calculated order, spins are opposed in all of the Fe–Fe pairs at 3.75 Å and in all at 3.90 Å. The real crystal's pattern can be another.", "Spin–orbit coupling is added to the collinear state by second variation. In r²SCAN the spin moments within atomic spheres are Fe ±3.58 μB. Without spin–orbit coupling, and on a rough k-mesh, the gap is about 0.9 eV.", "The spins come out lying in the plane at right angles to c. Along c they cost 0.181 meV per magnetic atom more, so K = −0.288 MJ/m³. In our tests on insulators semilocal functionals have missed by as much as this K, so which direction is easiest is in some doubt. The order has less symmetry than the crystal, and this is for the domain whose spins are reversed by the shortest step along [1 −1 1] and kept by that along [111].", "In meV per magnetic atom, the energy along [110] less that along c is made of −0.191 from spin–orbit coupling in second variation and +0.010 from the dipolar fields between the atoms (without a sample's shape). Half the change in each element's spin–orbit energy is Sr −0.006, Cu +0.002, Fe −0.202, O +0.013, S +0.000. That splits what two elements cause together equally between them, and would add up to the first part if second order were exact.", "Orbital moments are means over a site's atoms, projected on orthogonalised (Löwdin) atomic orbitals, in second variation, and positive where parallel to the atom's spin.", "The dipolar part is summed over the spin density of the run without spin–orbit coupling. It leaves out each atom's field on itself, taking an atom to be all the points that lie nearest to it. With touching spheres as the atoms, it would be +0.022 meV per magnetic atom, in place of +0.010.", "In its projected form, r²SCAN sees the spin density only along the direction that is being tested, so a tilt of the spins away from that direction has no exchange field.", "The finest k-mesh has 360 points, with a smearing of 0.05 eV. The directions are compared by their free energies at that smearing. The PAW data and the cutoff, of 594 eV, are the defaults of the DFT code.", "The remaining notes are on the crystal's structure and ground state.", "Without a U, the gap in r²SCAN of a compound with moments on an open d shell can be several times too narrow."]}, "run_times": {"this_property": ["r²SCAN single point (28 atoms, 45 k-points, spin-polarised): 50 s on 8 vCPUs (Intel Xeon).", "NumPy and SciPy, dipolar sum over the spin density: 26 s on 8 vCPUs (Intel Xeon).", "r²SCAN single point with force-theorem magnetic anisotropy, continued from the converged state, 2 runs (28 atoms, 45 k-points, spin-polarised): 2.6 min and 8.4 min (360-point k-mesh for the non-self-consistent bands) on 8 vCPUs (Intel Xeon).", "Together these used 98 vCPU-minutes."]}}